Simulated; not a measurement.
{"formula": "Ca6MgAl", "space_group": "I4/mmm", "property": "plasma frequency and Fermi velocity", "method": {"name": "r²SCAN", "program": "The DFT code and BoltzTraP2 26.3.1", "known_error": "In our tests on 28 metals, its plasma frequencies missed the measured ones by 13% in the median and were mostly too high, most of all in the magnets Fe and FeSn, at 1.7 and 2.6 times the measured."}, "notes": ["BoltzTraP2 interpolated the bands from 1183 irreducible k-points. The sums over the Fermi surface are at 300 K, without spin–orbit coupling. The plasma frequency is Drude's, unscreened. All electrons are taken to have one mean free path λ, which isn't calculated. Correlations that make electrons heavier are left out."], "structure": {"cell": {"a": 5.429, "c": 19.225}, "sites": [["Ca", "4e", 0, 0, 0.2492], ["Ca", "8g", 0, 0.5, 0.0992], ["Mg", "2a", 0, 0, 0], ["Al", "2b", 0, 0, 0.5]], "relaxed_in": "r²SCAN", "starting_structure": "a calculated one from the Alexandria database"}, "values": {"plasma_frequency_eV": 3.61, "rms_fermi_velocity_1e5_m_per_s": 4.67, "resistivity_times_mean_free_path_1e-16_ohm_m2": 19.0, "lowest_plasma_frequency_eV": 3.26, "highest_plasma_frequency_eV": 4.22, "resistivity_times_mean_free_path_along_best_axis_1e-16_ohm_m2": 14.9, "resistivity_times_mean_free_path_along_worst_axis_1e-16_ohm_m2": 22.1}, "ground_state": {"method": "r²SCAN", "program": "dft", "energy_above_hull_meV_per_atom": 36, "magnetic_order": "none"}, "notes_on_the_results": {"notes": ["The plasma frequency is 3.26 eV in the ab plane and 4.22 along c, with a root mean square of 3.61. On their own k-mesh, these sums have 0.81 states per eV and atom at the Fermi level.", "The resistivity times λ is 22.1 × 10⁻¹⁶ Ω m² in the ab plane and 14.9 along c, with a harmonic mean of 19.0."]}, "run_times": {"this_property": ["r²SCAN single point with band energies (8 atoms, 147 k-points, bands at 30 k-points): 15 s on 4 vCPUs (AMD EPYC).", "r²SCAN single point with band energies, 8 runs (8 atoms, 147 k-points): from 9 s (bands at 87 k-points) to 27 s (bands at 1,183 k-points) on 16 vCPUs (AMD EPYC), summing to 2.0 min.", "BoltzTraP2, band interpolation and Boltzmann transport, 5 runs (8 atoms, 7 bands): from 3 s (30 irreducible k-points) to 10 s (1,183 irreducible k-points) on 4 vCPUs (AMD EPYC), summing to 25 s.", "Together these used 35 vCPU-minutes."]}}